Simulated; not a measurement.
{"formula": "Ag2Nb4O11", "space_group": "R3c", "property": "orbital make-up of the electronic states", "method": {"name": "r²SCAN, with Löwdin's projections of the states", "program": "our DFT code", "known_error": "In our tests on 61 crystals, our DFT code and VASP agreed within 0.05 eV on a centre and 1 point on a share nine times in ten, but another choice of orbitals often changes a share by 10 to 60% of itself, and typically moves a centre by 0.1 eV, or by 0.3 for an early metal's d and 0.7 for a metal's p."}, "notes": ["Our DFT code projects the states on free atoms' orbitals, made orthogonal by Löwdin's method, and our own script averages over energy, so counts and shares are approximate.", "A shell's centre is the mean energy of the middle 80% of its filled states, over all its element's atoms, and its marks are the means around their 10% and 90% points. Its count includes its share of the bonds, so a formally empty shell has one too.", "What a shell has below the lowest energy that is counted, as in the 2s bands of N, O and F, is left out, so its count can be short.", "Energies are from the valence-band top, and states are counted down to −12 eV. A shell may have gaps between its marks, so its centre is a mean and needn't be a level. Weight in a distant band can pull a mark far out, and the centre too.", "The shares of the highest filled and the lowest empty state are means over any states that are degenerate with them. Those within 0.3 eV can differ, since a flatter band nearby can outweigh that state.", "The rest of the states lies in shells that aren't named, such as most elements' outer s, or in no orbital, as between the atoms. Most metals' empty p shells aren't projected on, so their neighbours' counts and shares take in part of that weight.", "The remaining notes are on the crystal's structure and ground state.", "A measured crystal that otherwise matches it is reported with a distortion to a lower symmetry, which the calculated one lacks.", "r²SCAN puts Cu's and Ag's filled d levels too high, so such a compound's gap is typically 0.8 to 1.5 eV too narrow, and can close."], "values": {"filled_shells": {"Ag 4d": {"electrons_per_atom": 9.9, "centre_eV": -1.08, "lower_mark_eV": -2.7, "upper_mark_eV": -0.2}, "Nb 4d": {"electrons_per_atom": 2.5, "centre_eV": -4.27, "lower_mark_eV": -5.9, "upper_mark_eV": -1.8}, "O 2p": {"electrons_per_atom": 4.9, "centre_eV": -2.93, "lower_mark_eV": -5.4, "upper_mark_eV": -0.8}}, "shares_within_0.3_eV_of_the_valence_band_top_percent": {"Ag 4d": 57, "O 2p": 38, "Nb 4d": 3, "the rest": 2}, "shares_within_0.3_eV_of_the_conduction_band_bottom_percent": {"Nb 4d": 78, "O 2p": 13, "Ag 4d": 1, "the rest": 8}, "shares_of_the_highest_filled_state_percent": {"Ag 4d": 53, "O 2p": 44, "Nb 4d": 2, "the rest": 2}, "shares_of_the_lowest_empty_state_percent": {"Nb 4d": 82, "O 2p": 10, "Ag 4d": 1, "the rest": 7}}, "structure": {"cell": {"a": 6.208, "c": 37.245}, "sites": [["Ag", "6a", 0, 0, 0], ["Ag", "6a", 0, 0, 0.1585], ["Nb", "6a", 0, 0, 0.3272], ["Nb", "18b", 0.0038, 0.3663, 0.0795], ["O", "6a", 0, 0, 0.2405], ["O", "6a", 0, 0, 0.4263], ["O", "18b", 0.0356, 0.2772, 0.3634], ["O", "18b", 0.0833, 0.3878, 0.4685], ["O", "18b", 0.0856, 0.4176, 0.2484]], "relaxed_in": "r²SCAN", "starting_structure": "a calculated one from the Materials Project"}, "ground_state": {"method": "r²SCAN", "program": "our DFT code", "energy_above_hull_meV_per_atom": 5, "magnetic_order": "none"}, "notes_on_the_results": {"notes": ["The remaining notes are on the crystal's structure and ground state.", "The crystal's relaxation began in space group R3 with 34 atoms in the primitive cell, and ended within 0.03 Å of the higher symmetry of space group R3c."]}, "run_times": {"this_property": ["Our DFT code, r²SCAN single point with density of states (34 atoms, 5×5×5 k-mesh, 11×11×11 k-mesh for the density of states): 2.7 min on 16 vCPUs (AMD EPYC)."]}}